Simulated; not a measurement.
{"formula": "Sc4Pt5", "space_group": "P6_3/mcm", "property": "relaxed structure and formation energy", "method": {"name": "r²SCAN", "program": "our DFT code", "known_error": "On alloys and other crystals with few anions or none in our tests, it missed measured formation enthalpies by 0.05 eV per atom and volumes by 1.5% on average. Its competing phases and elements may have used any of our builds. Put on one zero, their energies agreed within 0.13 meV per atom in nine of ten, but about one magnetic run in fifty ended in another state."}, "notes": ["A learned potential took the relaxation's first steps, and DFT finished it. No distortion of lower symmetry was looked for, except any that an order of spins or orbitals brings, so the crystal may be unstable against one.", "The values with spin–orbit coupling rest on a further run, with no atom moved. All the others leave it out. In our tests on six compounds, our DFT code and VASP differed by 0.01 eV per atom on average in the coupling's effect on the formation energy.", "The hull is built from a list of measured and predicted phases of these elements, in the same method. Most of those were relaxed by a learned potential and then loosely by DFT, which in a few left the potential's cell as it was.", "In our tests the cohesive energies of 22 transition metals missed by 0.4 eV per atom on average, and a compound carries its elements' errors in proportion.", "The states at the Fermi level are averaged over about 0.1 eV.", "A label such as Sc1 counts that element's sites, in the structure's order.", "The formation energy is relative to hcp Sc (ferromagnetic in r²SCAN, unlike the real metal; the moments lower that metal by about 40 meV per Sc atom) and fcc Pt.", "Our list of phases has no other structure of this formula, so none was compared."], "structure": {"cell": {"a": 7.999, "c": 5.683}, "sites": [["Sc", "2b", 0, 0, 0], ["Sc", "6g", 0.3673, 0, 0.25], ["Pt", "4d", "1/3", "2/3", 0], ["Pt", "6g", 0.7031, 0, 0.25]], "relaxed_in": "r²SCAN", "before_relaxation": {"source": "a calculated one from the Alexandria database", "space_group": "P6_3/mcm", "cell": {"a": 8.058, "c": 5.7}, "sites": [["Sc", "2b", 0, 0, 0], ["Sc", "6g", 0.3669, 0, 0.25], ["Pt", "4d", "1/3", "2/3", 0], ["Pt", "6g", 0.7026, 0, 0.25]]}}, "values": {"formation_energy_eV_per_atom": -1.195, "energy_above_hull_meV_per_atom": 91, "cohesive_energy_eV_per_atom": 6.14, "band_gap_eV": 0.0, "states_at_fermi_level_per_eV_per_atom": 0.45, "unenhanced_sommerfeld_coefficient_mJ_per_K2_per_mol_of_atoms": 1.07, "density_g_per_cm3": 12.18, "volume_Å3_per_atom": 17.5, "magnetic_order": "none", "formation_energy_with_spin_orbit_eV_per_atom": -1.154, "band_gap_with_spin_orbit_eV": 0.0, "states_at_fermi_level_with_spin_orbit_per_eV_per_atom": 0.48, "dimensions_of_bonding": 3, "is_polar": false, "nearest_neighbours_Å": {"Sc–Pt": 2.69, "Pt–Pt": 2.84}, "neighbours": {"Sc1": "6 Pt at 2.77 Å and 8 Sc (2 at 2.84 and 6 at 3.26 Å)", "Sc2": "9 Pt at 2.69 to 2.91 Å and 4 Sc (2 at 3.26 and 2 at 3.55 Å)", "Pt1": "8 Pt (2 at 2.84 and 6 at 3.16 Å) and 6 Sc at 2.91 Å", "Pt2": "7 Sc at 2.69 to 2.90 Å and 4 Pt at 3.16 Å"}, "lowest_mixture_of_other_formulas": [{"formula": "ScPt", "space_group": "Cmcm", "share_of_atoms": 0.667, "formation_energy_eV_per_atom": -1.32, "structure_is_from": "OQMD"}, {"formula": "ScPt2", "space_group": "I4_1/amd", "share_of_atoms": 0.333, "formation_energy_eV_per_atom": -1.218, "structure_is_from": "Alexandria"}], "energy_above_that_mixture_meV_per_atom": 91}, "notes_on_the_results": {"notes": ["The ScPt in the mixture lies 15 meV per atom below a measured form, which is in space group Pm-3m (COD 1523662).", "No lower state came from starting with parallel or opposed spins."]}, "run_times": {"relaxation_and_ground_state": ["The learned potential PET-MAD, first guess at the structure, which DFT may not use (18 atoms): 14 s on 4 vCPUs (AMD EPYC).", "Our DFT code, r²SCAN single point, 7 runs (18 atoms): from 19 s (150 k-points, light settings) to 50 s (150 k-points, spin-polarised, light settings) on 4 vCPUs (Intel Xeon), summing to 4.0 min.", "Our DFT code, r²SCAN single point, 5 runs: from 14 s (18 atoms, 441 k-points) to 1.9 min (36 atoms, 108 k-points, spin-polarised, light settings) on 16 vCPUs (Intel Xeon), summing to 4.4 min.", "Our DFT code, r²SCAN relaxation (18 atoms, 175 k-points, 5 steps): 11 s on 16 vCPUs (Intel Xeon).", "Our DFT code, r²SCAN single point with band energies (18 atoms, 175 k-points, bands at 96 k-points): 16 s on 16 vCPUs (Intel Xeon).", "Our DFT code, r²SCAN single point with density of states (18 atoms, 80 k-points, 640-point k-mesh for the density of states): 20 s on 16 vCPUs (Intel Xeon).", "Our DFT code, r²SCAN+SOC single point with density of states (18 atoms, 80 k-points, 640-point k-mesh for the density of states): 47 s on 16 vCPUs (Intel Xeon).", "Together these used 1.9 vCPU-hours."]}}